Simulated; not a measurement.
{"formula": "Zr3AsTe3", "space_group": "P2_1/m", "property": "orbital make-up of the electronic states", "method": {"name": "r²SCAN+rVV10, with Löwdin's projections of the states", "program": "our DFT code", "known_error": "In our tests on 61 crystals, our DFT code and VASP agreed within 0.05 eV on a centre and 1 point on a share nine times in ten, but another choice of orbitals often changes a share by 10 to 60% of itself, and typically moves a centre by 0.1 eV, or by 0.3 for an early metal's d and 0.7 for a metal's p."}, "notes": ["Our DFT code projects the states on free atoms' orbitals, made orthogonal by Löwdin's method, and our own script averages over energy, so counts and shares are approximate.", "A shell's centre is the mean energy of the middle 80% of its filled states, over all its element's atoms, and its marks are the means around their 10% and 90% points. Its count includes its share of the bonds, so a formally empty shell has one too.", "Energies are from the Fermi level, and states are counted down to −17 eV. A shell may have gaps between its marks, so its centre is a mean and needn't be a level. Weight in a distant band can pull a mark far out, and the centre too.", "Densities of states are of both spins, and are converged to about 5%, except beside narrow peaks and in dips. Those at the Fermi level are averaged over about 0.1 eV, so beside a steep edge they take in its tail.", "The rest of the states lies in shells that aren't named, such as most elements' outer s, or in no orbital, as between the atoms. Most metals' empty p shells aren't projected on, so their neighbours' counts and shares take in part of that weight.", "These states are calculated without spin–orbit coupling, which would split Te 5p."], "values": {"filled_shells": {"Zr 4d": {"electrons_per_atom": 3.1, "centre_eV": -3.02, "lower_mark_eV": null, "upper_mark_eV": -0.5}, "As 4s": {"electrons_per_atom": 1.5, "centre_eV": -12.21, "lower_mark_eV": -12.7, "upper_mark_eV": -11.4}, "As 4p": {"electrons_per_atom": 3.7, "centre_eV": -4.35, "lower_mark_eV": -5.6, "upper_mark_eV": -3.1}, "Te 5s": {"electrons_per_atom": 1.8, "centre_eV": -11.7, "lower_mark_eV": -12.4, "upper_mark_eV": -9.3}, "Te 5p": {"electrons_per_atom": 4.4, "centre_eV": -3.33, "lower_mark_eV": -5.1, "upper_mark_eV": -1.6}}, "states_at_the_fermi_level_per_eV_per_atom": 0.46, "mean_states_per_eV_per_atom_in_ranges_from_the_fermi_level": {"−1.5 to 0 eV": 0.35, "−0.3 to 0 eV": 0.35, "0 to 0.3 eV": 0.51, "0 to 1.5 eV": 0.76}, "shares_at_the_fermi_level_percent": {"Zr 4d": 79, "Te 5p": 13, "As 4p": 2, "Te 5s": 1, "the rest": 5}, "states_at_the_fermi_level_per_eV_per_atom_of_its_element": {"Zr 4d": 0.85, "As 4s": 0.004, "As 4p": 0.059, "Te 5s": 0.008, "Te 5p": 0.14}}, "structure": {"cell": {"a": 8.11, "b": 3.983, "c": 11.24, "beta": 90.54}, "sites": [["Zr", "2e", 0.0998, 0.25, 0.1175], ["Zr", "2e", 0.1156, 0.25, 0.6423], ["Zr", "2e", 0.6694, 0.25, 0.1248], ["As", "2e", 0.1174, 0.25, 0.8787], ["Te", "2e", 0.1488, 0.25, 0.3774], ["Te", "2e", 0.6171, 0.25, 0.8665], ["Te", "2e", 0.6262, 0.25, 0.377]], "relaxed_in": "r²SCAN+rVV10", "starting_structure": "a calculated one from the Alexandria database"}, "ground_state": {"method": "r²SCAN+rVV10", "program": "our DFT code", "energy_above_hull_meV_per_atom": 16, "magnetic_order": "none"}, "notes_on_the_results": {"notes": ["Part of Zr 4d lies far down, among the s bands, which pull its lower mark down to −7.7 eV, so that isn't given as a value.", "Within 1.5 eV of the Fermi level the density of states, per eV and atom and averaged over about 0.1 eV, is highest (1.36) at the upper end of that range. Within 1.5 eV of the Fermi level it is lowest (0.23) at −0.55 eV."]}, "run_times": {"this_property": ["Our DFT code, r²SCAN+rVV10 single point with density of states (14 atoms, 180 k-points, 816-point k-mesh for the density of states): 76 s on 16 vCPUs (AMD EPYC)."]}}